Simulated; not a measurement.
{"formula": "Sc4GaTe3", "space_group": "P2/c", "property": "relaxed structure and formation energy", "method": {"name": "r²SCAN", "program": "dft", "known_error": "On compounds other than oxides and halides in our tests, it missed measured formation enthalpies by 0.06 eV per atom and volumes by 1.6% on average. Its competing phases and elements may have used any of our builds. Put on one zero, their energies agreed within 0.13 meV per atom in nine of ten, but about one magnetic run in fifty ended in another state."}, "notes": ["A learned potential took the relaxation's first steps, and DFT finished it. No distortion of lower symmetry was looked for, except any that an order of spins or orbitals brings, so the crystal may be unstable against one.", "The values with spin–orbit coupling rest on a further run, with no atom moved. All the others leave it out.", "The hull is built from a list of measured and predicted phases of these elements, in the same method. Most of those were relaxed by a learned potential and then loosely by DFT, which in a few left the potential's cell as it was.", "In our tests the cohesive energies of 22 transition metals missed by 0.4 eV per atom on average, and a compound carries its elements' errors in proportion.", "The states at the Fermi level are averaged over about 0.1 eV.", "A label such as Sc1 counts that element's sites, in the structure's order.", "The formation energy is relative to hcp Sc (ferromagnetic in r²SCAN, unlike the real metal; the moments lower that metal by about 40 meV per Sc atom), α-Ga and trigonal Te.", "Our list of phases has no other structure of this formula, so none was compared."], "structure": {"cell": {"a": 7.154, "b": 8.25, "c": 7.089, "beta": 109.28}, "sites": [["Sc", "4g", 0.224, 0.1134, 0.0022], ["Sc", "4g", 0.231, 0.3491, 0.4777], ["Ga", "2e", 0, 0.1197, 0.25], ["Te", "2e", 0, 0.6211, 0.25], ["Te", "2f", 0.5, 0.38, 0.25], ["Te", "2f", 0.5, 0.8759, 0.25]], "relaxed_in": "r²SCAN", "before_relaxation": {"source": "a calculated one from the Alexandria database", "space_group": "P2/c", "cell": {"a": 7.155, "b": 8.257, "c": 7.091, "beta": 109.31}, "sites": [["Sc", "4g", 0.2272, 0.1155, 0.0028], ["Sc", "4g", 0.2311, 0.3498, 0.4787], ["Ga", "2e", 0, 0.1181, 0.25], ["Te", "2e", 0, 0.6211, 0.25], ["Te", "2f", 0.5, 0.3816, 0.25], ["Te", "2f", 0.5, 0.8762, 0.25]]}}, "values": {"formation_energy_eV_per_atom": -1.17, "energy_above_hull_meV_per_atom": 29, "cohesive_energy_eV_per_atom": 4.39, "band_gap_eV": 0.0, "states_at_fermi_level_per_eV_per_atom": 0.37, "unenhanced_sommerfeld_coefficient_mJ_per_K2_per_mol_of_atoms": 0.87, "density_g_per_cm3": 5.32, "volume_Å3_per_atom": 24.68, "magnetic_order": "none", "formation_energy_with_spin_orbit_eV_per_atom": -1.163, "band_gap_with_spin_orbit_eV": 0.0, "states_at_fermi_level_with_spin_orbit_per_eV_per_atom": 0.37, "dimensions_of_bonding": 3, "is_polar": false, "nearest_neighbours_Å": {"Sc–Ga": 2.68, "Sc–Te": 2.9}, "neighbours": {"Sc1": "2 Ga at 2.74 and 2.75 Å and 4 Te at 2.92 to 3.09 Å", "Sc2": "1 Ga at 2.68 Å and 5 Te at 2.90 to 3.16 Å", "Ga": "6 Sc (2 at 2.68, 2 at 2.74 and 2 at 2.75 Å) [octahedron, angles 85 to 94°]", "Te1": "6 Sc (2 at 2.93 and 4 at 2.94 Å)", "Te2": "6 Sc (2 at 2.90, 2 at 3.09 and 2 at 3.16 Å)", "Te3": "6 Sc (2 at 2.90, 2 at 2.92 and 2 at 3.07 Å)"}, "shortest_distances_of_other_pairs_Å": {"Sc–Sc": 3.7}, "lowest_mixture_of_other_formulas": [{"formula": "Sc5Te6", "space_group": "P-3m1", "share_of_atoms": 0.516, "formation_energy_eV_per_atom": -1.433, "structure_is_by_analogy": true}, {"formula": "Sc5Ga2Te2", "space_group": "Cmce", "share_of_atoms": 0.422, "formation_energy_eV_per_atom": -0.989, "structure_is_from": "Alexandria"}, {"formula": "ScGa", "space_group": "Cmcm", "share_of_atoms": 0.062, "formation_energy_eV_per_atom": -0.683, "structure_is_from": "the Materials Project"}], "energy_above_that_mixture_meV_per_atom": 29}, "notes_on_the_results": {"notes": ["Through its 4 Te, Sc1 shares edges with 5 Sc, and corners with 10 Sc (Sc–Te–Sc 81 to 177°). Through its 5 Te, Sc2 shares edges with 8 Sc, and corners with 9 Sc (Sc–Te–Sc 80 to 177°). That count leaves out Ga.", "The relaxed crystal is itself among the listed phases, one from Alexandria.", "No lower state came from starting with parallel spins."]}, "run_times": {"relaxation_and_ground_state": ["The learned potential PET-MAD, first guess at the structure, which DFT may not use (16 atoms): 11 s on 4 vCPUs (Intel Xeon).", "r²SCAN single point, 5 runs (16 atoms): from 17 s (24 k-points, spin-polarised) to 42 s (210 k-points) on 4 vCPUs, summing to 2.5 min.", "r²SCAN relaxation (16 atoms, 120 k-points, 5 steps): 56 s on 4 vCPUs (AMD EPYC 9R45).", "r²SCAN single point with band energies (16 atoms, 120 k-points, bands at 196 k-points): 23 s on 16 vCPUs (AMD EPYC).", "r²SCAN single point with density of states (16 atoms, 48 k-points, 384-point k-mesh for the density of states): 27 s on 16 vCPUs (Intel Xeon).", "r²SCAN+SOC single point with density of states (16 atoms, 48 k-points, 384-point k-mesh for the density of states): 67 s on 16 vCPUs (AMD EPYC).", "Together these used 46 vCPU-minutes."]}}